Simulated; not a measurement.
{"formula": "Pd4Si", "space_group": "P4/nbm", "property": "optical response and colour of a metal", "method": {"name": "r²SCAN", "program": "dft", "known_error": "In our tests on 21 metals, its reflectance near 633 nm missed the measured one by 4 percentage points in the median, but by 19 to 28 in copper, TiN and AuAl₂, and in an earlier test by 38 in VN."}, "notes": ["The spectrum is that of independent particles, without local fields or spin–orbit coupling. The free electrons' damping isn't calculated, but taken as 0.1 eV. The transitions between bands are smeared by 0.1 eV, and their lifetimes, which would smooth peaks and dips, are left out.", "A reflectance is a flat surface's at normal incidence, and the colour is that of its mirror reflection in daylight. They and ε are means over polarisations. The film is free-standing and has that mean ε, and the sunlight is AM1.5G. The sphere is far smaller than the wavelength, and a value for a range is a mean over photon energy.", "The lowest plasmon is taken as the first energy at which ε₁ rises through zero with an ε₂ under 2, or under 5 if that zero is sharp."], "caution": "The crystal's structure or ground state is in some doubt; see the notes after the results.", "structure": {"origin_choice": 2, "cell": {"a": 5.548, "c": 4.88}, "sites": [["Pd", "8m", 0.0788, 0.9212, 0.2586], ["Si", "2a", 0.25, 0.25, 0]], "relaxed_in": "r²SCAN", "starting_structure": "a calculated one from the Open Quantum Materials Database"}, "values": {"unscreened_plasma_energy_of_free_electrons_eV": 5.08, "least_unscreened_plasma_energy_over_polarisations_eV": 4.99, "polarisation_of_plasmon_and_onset": "none, as they are those of the mean ε", "lowest_plasmon_eV": null, "interband_onset_eV": null, "reflectance_percent": {"450 nm": 51, "550 nm": 57, "633 nm": 62, "650 nm": 63}, "permittivity_at_633_nm": {"ε1": -8.0, "ε2": 15}, "interband_ε2": {"0.5 eV": 64, "0.75 eV": 47, "1 eV": 34, "1.25 eV": 29, "1.5 eV": 24, "2 eV": 15, "3 eV": 10, "5 eV": 6.1}, "plasmonic_quality_−ε1/ε2_at_633_nm": 0.52, "colour_CIELAB": {"L*": 80, "a*": 2, "b*": 6, "C*": 6}, "sunlight_absorbed_by_an_opaque_piece_percent": 36, "daylight_through_a_10_nm_film_percent": 31, "width_of_hyperbolic_range_eV": 0.0, "absorption_of_a_small_sphere_in_water_um2_per_um3": {"400 to 700 nm": 21, "700 to 1350 nm": 4.7}, "mean_interband_ε2_from_800_to_2500_nm": 38}, "ground_state": {"method": "r²SCAN", "program": "dft", "energy_above_hull_meV_per_atom": 39, "magnetic_order": "none"}, "notes_on_the_results": {"notes": ["The DFT code found the electrons' ground state again for the spectrum, with its own PAW datasets, at the structure that an earlier build had relaxed. The spectrum's ε₁ includes, at each photon energy, the part from the empty bands above those that are summed, and from the atoms' cores where their datasets allow that.", "The free electrons' plasma energy is 5.08 eV (5.0 across c and 5.2 along c). The mean ε₁ first rises through zero at 6.79 eV, but with an ε₂ of 3.5 that is too damped to count as a plasmon. With such a loss a zero counts only if its width is under a fifth of its energy, and this one's width is more than that energy. The mean ε has no plasmon up to 24 eV.", "The mean ε₂ of the transitions between bands is already over 1 at 0.3 eV, the lowest energy that is looked at, so no onset is given.", "At 633 nm, depending on the polarisation, it reflects 60% across c and 66% along c, a contrast of 6 points.", "The absorption of a small sphere of it in water has no strong, clear peak between 0.5 and 5 eV, but rises to 78 μm² per μm³ by 5 eV. The sphere's plasmon needs ε₁ near −3.5 and a small ε₂.", "From 5.97 eV to 7.04 eV, ε₁ is negative for one polarisation and positive for another, and that is the widest of several such stretches. But to count as hyperbolic it has to be larger in size than ε₂ in both, and no such range is 0.05 eV wide. Within that stretch it comes nearest at 6.92 eV, where ε is 0.37 + 3.8i across c and −0.28 + 2.7i along c.", "The remaining notes are on the crystal's structure and ground state.", "Another structure of this formula, one from Alexandria in space group Cmmm, lies 18 meV per atom below the crystal."]}, "run_times": {"this_property": ["r²SCAN single point with independent-particle optics (10 atoms, 384 k-points, 91 empty bands, k·p interpolation between 96 of the k-points): 43 s on 16 vCPUs (Intel Xeon)."]}}